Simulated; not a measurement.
{"molecule": "Hf(OiPr)", "what": "How isopropoxohafnium ionises, takes up an electron and breaks into ions, in the gas", "formula": "C3H7HfO", "ligands": {"OiPr": "isopropoxo"}, "about": "Each species is calculated as one molecule in vacuum, in its lowest form found. Molecules are chosen to fill series, and some have never been made.", "series": ["The ions of M(OiPr), in the gas", "The ions of HfX, in the gas", "The ions of HfClₙ(OiPr), in the gas", "The ions of Hf(NMe2)ₙ(OiPr), in the gas", "The ions of Hf(OiPr)ₙ, in the gas", "Ions by the loss of OiPr from M(OiPr), in the gas", "Ions by the loss of X from HfX, in the gas", "Ions by the loss of OiPr from HfClₙ(OiPr), in the gas", "Ions by the loss of OiPr from Hf(NMe2)ₙ(OiPr), in the gas", "Ions by the loss of OiPr from Hf(OiPr)ₙ, in the gas"], "method": {"program": "PySCF 2.15.1, with density fitting. Our own code converges most of its orbitals, by direct minimisation, moves the atoms, and does some of its sums in a faster order.", "structures": "Relaxed in ωB97X-D3(BJ) and def2-TZVP (def2-SVP on C and H past 12 atoms), with core potentials beyond Kr, and with diffuse s and p functions for an anion. Differences of its forces gave the harmonic vibrations. Hirshfeld's charges and spins rest on spherical, spin-restricted Hartree–Fock atoms in their ground configurations, with fractional fillings.", "search": "A neutral's shapes, conformers and spins were searched with the learned potential OrbMol-v2, and then with DFT. Each ion was relaxed in its likely spins, first in def2-SVP, from the neutral's structure, from forms that the potential proposed and, with up to 8 atoms, from stretched and bent ones. It's the lowest form that any start reached, even if its bonds changed. Other isomers weren't searched for, and may lie lower.", "energies": "Differences of single points on those structures, with all electrons and scalar relativity (X2C), in x2c-TZVPPall with diffuse s, p and d functions (on H, x2c-TZVPall with a diffuse s). Each electronic state is the lowest found in ωB97X-D3(BJ), and the other methods start from it. Open shells are unrestricted, and so is a singlet where that was found to lower it. The main method is ωB97M-V, whose VV10 term is added after convergence, and B2GP-PLYP is a double hybrid. Each species has the spin that is lowest in ωB97M-V, unless all three other functionals put another lower. PBE0, and r²SCAN more so, tend to spread a hole or an extra electron too widely, which makes such ions too stable. An anion counts only if it holds its electron, in ωB97M-V and at its own structure, since the energy of one that doesn't depends on the basis.", "CCSD(T)": "On BHandHLYP's determinant of the same state, in x2c-QZVPPall with diffuse s to f functions (on H, x2c-TZVPPall with diffuse s and p). The empty orbitals are cut to the natural ones with fillings over about 10⁻⁴, and MP2 adds the rest. The valence is correlated, with the outer core of groups 1 to 12 and the filled d shell of groups 13 and 14. It isn't extrapolated to a complete basis.", "shared_terms": "Every method's value includes the same spin–orbit shift, from two-component X2C with Boettger's screening, in a split-valence basis, with 30% exact and 70% non-collinear Slater exchange, whose spin part is scaled where a transition metal's spin would otherwise change. In tests that scaling itself lowered a state by up to 0.14 eV (2% of an ionisation energy), and which states had it isn't recorded. The shift can also miss much of a degenerate level's lowering, which matters most in small radicals of heavy metals. Adiabatic values and thresholds are for 0 K, with the same unscaled zero-point energies. Vertical ones have none. An affinity is positive where the anion lies below the neutral.", "neutrals_whose_search_was_refined_in_PBE0-D3(BJ)_in_dft": ["OiPr"]}, "checks_against_measurements": ["On 24 measured vertical ionisation energies of transition metals' compounds (d⁰ and d¹⁰ halides and oxides, metallocenes and two carbonyls), ωB97M-V is off by a mean of 0.22 eV (2.3%), which passes the limit of 5% that was set beforehand, as do its trends. It had no case like this one, so this counts as unchecked.", "On 23 measured adiabatic ionisation energies of transition metals' compounds (small oxides, carbonyls, Cp compounds and three monofluorides), ωB97M-V is off by a mean of 0.22 eV (2.9%), which passes the limit of 5% that was set beforehand, as do its trends. It had no case like this one, so this counts as unchecked.", "On 16 measured thresholds of dissociative ionisation (of halomethanes, three hydrides and three carbonyls), ωB97M-V is off by a mean of 0.25 eV (2.1%), which passes the limit of 3% that was set beforehand, as do its trends. It had no case like this one, so this counts as unchecked.", "Vertical affinities and the other thresholds have no check of their own."], "check_of_the_search": "120 of these molecules, of up to 25 atoms, were drawn at random and calculated again from other starts, with twice the search. Of 63 main-group ones, 59 kept their ionisation energies and adiabatic affinity within 0.05 eV (about 0.5% of an ionisation energy), and in 1 a value changed by over 0.2 eV or only one search found the ion. Of 57 with a transition metal, 54 kept their ionisation energies and adiabatic affinity within 0.05 eV (about 0.5% of an ionisation energy), and in none a value changed by over 0.2 eV or only one search found the ion.", "check_in_a_second_code": "Psi4 1.11 repeated ωB97M-V's single points for 56 small molecules drawn at random, from its own first guess and with no search for the electronic state. Of 99 adiabatic ionisation energies and affinities, 88 agree within 0.02 eV (about 0.2% of an ionisation energy, or 1% of an affinity), and 9 differ by over 0.1 eV. In 8 of those Psi4's total energies are the higher, as they would be if it stopped in a higher state. The median difference is 0.3 meV. ", "doubts": ["One determinant may give only part of the spin–orbit lowering of the free Hf, so thresholds that produce it may be too high.", "One determinant may give only part of the spin–orbit lowering of the free Hf⁺, so thresholds that produce it may be too high.", "Some of these results are doubtful; see the notes after them."], "ionisation": {"vertical_ionisation_energy": {"eV": {"ωB97M-V": 6.14, "PBE0-D3(BJ)": 6.14, "r²SCAN-D4": 6.1, "B2GP-PLYP-D3(BJ)": 6.1, "CCSD(T)": 6.16}, "agreement": "They agree on its sign, and span 0.06 eV (1% of ωB97M-V's).", "of_which_eV": {"spin–orbit": 0.09}}, "adiabatic_ionisation_energy": {"eV": {"ωB97M-V": 5.94, "PBE0-D3(BJ)": 5.96, "r²SCAN-D4": 5.93, "B2GP-PLYP-D3(BJ)": 5.84, "CCSD(T)": 5.92}, "agreement": "They agree on its sign, and span 0.12 eV (2% of ωB97M-V's).", "of_which_eV": {"zero-point": 0.01, "spin–orbit": 0.09}}, "the_ion's_relaxation_from_the_neutral's_structure_in_ωB97M-V_eV": -0.21, "the_orbital_that_is_emptied_in_ωB97M-V": {"percent_on": {"Hf 5d": 88, "beyond the free atoms' filled and partly filled shells": 9}, "rms_radius_Å": 1.4, "note": "One of the two states is a broken-symmetry singlet, which can make this orbital too local.", "without_that_electron_it_is_a": "singlet"}}, "attachment": {"notes": ["At the neutral's structure, Hf(OiPr)⁻ isn't bound in these calculations, so no vertical affinity is given.", "The lowest form found of Hf(OiPr)⁻ doesn't hold its electron in ωB97M-V."]}, "breaking": {"a_threshold_is": "The least energy that an electron has to bring, for two parts at rest in their lowest forms. An ion can appear later than that, since no barrier or rate of breaking is calculated, and attachment happens only at the molecule's resonances, which aren't calculated either. A negative threshold means that the step gives out energy. To break a bond into neutrals or an ion pair, an electron usually has to excite the molecule first, which can take several eV more than the energy given. Only the breaks that are listed were calculated, and another, such as one within a ligand or the loss of H2 or HX, may need less.", "breaks": [{"parts": [{"species": "Hf", "name": "hafnium atom", "spins": {"Hf": "triplet", "Hf⁺": "doublet"}, "in_ωB97M-V_eV": {"adiabatic ionisation energy": 6.46}, "notes": ["No form of Hf⁻ was found that holds its electron and lies less than 1 eV above Hf, in ωB97X-D3(BJ) and without zero-point energy."]}, {"species": "OiPr", "name": "isopropoxyl radical", "spins": {"OiPr": "doublet", "OiPr⁺": "singlet", "OiPr⁻": "singlet"}, "in_ωB97M-V_eV": {"adiabatic ionisation energy, to OiPr⁺ (rearranged)": 5.56, "adiabatic electron affinity": 1.72}, "notes": ["OiPr⁺ has 1 stretched or broken C–H bond (1.89 Å) and 1 new O–H contact at a bonding distance (0.98 Å).", "In the search's def2-SVP, the lowest form with the neutral's bonds is a triplet 4.2 eV higher, which may not be a minimum."]}], "thresholds": [{"bond dissociation energy at 0 K": "Hf(OiPr) → Hf + OiPr", "eV": {"ωB97M-V": 5.25, "PBE0-D3(BJ)": 5.18, "r²SCAN-D4": 5.22, "B2GP-PLYP-D3(BJ)": 5.43, "CCSD(T)": 5.44}, "agreement": "They agree on its sign, and span 0.26 eV (5% of ωB97M-V's).", "of_which_eV": {"zero-point": -0.09, "spin–orbit": 0.01}}, {"dissociative ionisation": "e⁻ + Hf(OiPr) → Hf⁺ + OiPr + 2 e⁻", "eV": {"ωB97M-V": 11.71, "PBE0-D3(BJ)": 11.76, "r²SCAN-D4": 11.77, "B2GP-PLYP-D3(BJ)": 11.92, "CCSD(T)": 11.87}, "agreement": "They agree on its sign, and span 0.21 eV (2% of ωB97M-V's).", "of_which_eV": {"zero-point": -0.09, "spin–orbit": -0.17}, "dissociation_energy_of_Hf(OiPr)⁺_into_these_in_ωB97M-V_eV": 5.77}, {"dissociative ionisation": "e⁻ + Hf(OiPr) → Hf + OiPr⁺ (rearranged) + 2 e⁻", "eV": {"ωB97M-V": 10.81, "PBE0-D3(BJ)": 10.84, "r²SCAN-D4": 10.91, "B2GP-PLYP-D3(BJ)": 11.02, "CCSD(T)": 11.1}, "agreement": "They agree on its sign, and span 0.29 eV (3% of ωB97M-V's).", "of_which_eV": {"zero-point": -0.03, "spin–orbit": 0.01}, "dissociation_energy_of_Hf(OiPr)⁺_into_these_in_ωB97M-V_eV": 4.87}, {"dissociative attachment": "e⁻ + Hf(OiPr) → Hf + OiPr⁻", "eV": {"ωB97M-V": 3.52, "PBE0-D3(BJ)": 3.56, "r²SCAN-D4": 3.55, "B2GP-PLYP-D3(BJ)": 3.65, "CCSD(T)": 3.61}, "agreement": "They agree on its sign, and span 0.13 eV (4% of ωB97M-V's).", "of_which_eV": {"zero-point": -0.14, "spin–orbit": 0.01}}, {"ion pair": "e⁻ + Hf(OiPr) → Hf⁺ + OiPr⁻ + e⁻", "eV": {"ωB97M-V": 9.98, "PBE0-D3(BJ)": 10.13, "r²SCAN-D4": 10.1, "B2GP-PLYP-D3(BJ)": 10.14, "CCSD(T)": 10.05}, "agreement": "They agree on its sign, and span 0.16 eV (2% of ωB97M-V's).", "of_which_eV": {"zero-point": -0.14, "spin–orbit": -0.17}}]}], "notes": ["In ωB97M-V the lowest dissociative ionisation here is e⁻ + Hf(OiPr) → Hf + OiPr⁺ (rearranged) + 2 e⁻, at 10.81 eV. It's the lowest in the other methods too.", "Of the thresholds given, the lowest whose ion keeps its own bonds is e⁻ + Hf(OiPr) → Hf⁺ + OiPr + 2 e⁻, at 11.71 eV."]}, "structures": [{"species": "Hf(OiPr)", "spin": "doublet", "⟨S²⟩_in_ωB97M-V": 0.76, "spins_relaxed": ["doublet", "quartet"], "starts_relaxed": {"by the learned potential": 50, "by DFT": 2}, "in_ωB97X-D3(BJ)": {"parts": [{"part": "Hf", "count": 1, "Hirshfeld_charge_e": 0.17, "Hirshfeld_spin": 0.99}, {"part": "OiPr", "count": 1, "distances_Å": {"Hf–O": 1.873}, "Hirshfeld_charge_e": -0.17, "Hirshfeld_spin": 0.0}], "zero_point_energy_eV": 2.675, "atoms_Å": "Hf 0.000 0.000 0.000; C 0.236 2.971 -2.716; C -0.391 2.979 -1.330; C 0.249 4.005 -0.407; O -0.270 1.692 -0.755; H 1.304 2.750 -2.642; H -0.234 2.211 -3.343; H 0.113 3.945 -3.196; H -1.463 3.191 -1.419; H -0.212 3.968 0.582; H 0.126 5.012 -0.813; H 1.317 3.798 -0.301"}}, {"species": "Hf(OiPr)⁺", "spin": "singlet", "⟨S²⟩_in_ωB97M-V": 0.04, "spins_relaxed": ["singlet", "triplet"], "electronic_energies_of_other_low_spins_over_this_one_eV": {"triplet": {"ωB97M-V": 0.67, "PBE0-D3(BJ)": 0.36, "r²SCAN-D4": 0.24, "B2GP-PLYP-D3(BJ)": 0.59}}, "starts_relaxed": {"by the learned potential": 28, "by DFT": 4}, "in_ωB97X-D3(BJ)": {"parts": [{"part": "Hf", "count": 1, "Hirshfeld_charge_e": 0.93}, {"part": "OiPr", "count": 1, "distances_Å": {"Hf–O": 1.787}, "Hirshfeld_charge_e": 0.07}], "zero_point_energy_eV": 2.687, "atoms_Å": "Hf 0.000 0.000 0.000; C 3.794 -0.552 1.064; C 3.160 0.668 0.432; C 3.727 1.041 -0.920; O 1.726 0.387 0.255; H 4.848 -0.343 1.256; H 3.318 -0.798 2.014; H 3.732 -1.411 0.392; H 3.178 1.520 1.115; H 4.779 1.307 -0.801; H 3.205 1.900 -1.345; H 3.663 0.198 -1.612"}}], "notes_on_the_results": {"doubts": ["In ωB97M-V, Hf⁺ is a mixture of spins (⟨S²⟩ is 0.91, against 0.75 for a pure doublet), and no energy is corrected for that.", "In ωB97M-V, Hf(OiPr)⁺ at the neutral's structure is a mixture of spins (⟨S²⟩ is 0.16, against 0.00 for a pure singlet), and no energy is corrected for that."]}, "run_times": ["search over shapes, conformers and spins, with the learned potential OrbMol-v2 (12 atoms): 47 s on 4 vCPUs (AMD EPYC).", "ωB97X-D3(BJ) relaxations of a neutral species, with its vibrations, and its single points in four functionals and with spin–orbit coupling, and its ions at that structure, its Hartree–Fock orbitals and its dipole in small fields, in PySCF (12 atoms): 1,536 s on 8 vCPUs (AMD EPYC).", "CCSD(T) in a quadruple-zeta basis, in PySCF, 3 runs (12 atoms): 204 to 1,394 s each on 16 vCPUs (AMD EPYC).", "search over the ions' shapes, conformers and spins, with the learned potential OrbMol-v2, 2 runs (11 to 12 atoms): 34 to 86 s each on 4 vCPUs (AMD EPYC, Intel Xeon).", "ωB97X-D3(BJ) relaxations of a cation, with its vibrations, and its single points in four functionals and with spin–orbit coupling, in PySCF (12 atoms): 1,084 s on 8 vCPUs (AMD EPYC).", "ωB97X-D3(BJ) relaxations of an anion, in PySCF (12 atoms): 1,709 s on 8 vCPUs (AMD EPYC).", "ωB97X-D3(BJ) relaxations of a neutral species, with its vibrations, and its single points in four functionals and with spin–orbit coupling, and its ions at that structure, its Hartree–Fock orbitals and its dipole in small fields, in PySCF, 2 runs (1 to 11 atoms): 173 to 657 s each on 4 vCPUs (AMD EPYC).", "CCSD(T) in a quadruple-zeta basis, in PySCF, 2 runs (1 atoms): 49 to 58 s each on 4 vCPUs (AMD EPYC).", "ωB97X-D3(BJ) relaxations of a cation, with its vibrations, and its single points in four functionals and with spin–orbit coupling, in PySCF, 2 runs (1 to 11 atoms): 96 to 291 s each on 4 vCPUs (AMD EPYC).", "ωB97X-D3(BJ) relaxations of an anion, in PySCF (1 atoms): 20 s on 4 vCPUs (AMD EPYC).", "CCSD(T) in a quadruple-zeta basis, in PySCF, 3 runs (11 atoms): 56 to 615 s each on 8 vCPUs (AMD EPYC).", "ωB97X-D3(BJ) relaxations of an anion, with its vibrations, and its single points in four functionals and with spin–orbit coupling, in PySCF (11 atoms): 451 s on 4 vCPUs (AMD EPYC).", "a repeat of two charges' ωB97M-V single points, for the orbital between them, in PySCF (12 atoms): 120 s on 8 vCPUs (AMD EPYC)."]}